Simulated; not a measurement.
{"formula": "BaCu3O4", "space_group": "Cmmm", "property": "lattice thermal conductivity", "of": {"temperature_K": 600}, "method": {"name": "the phonons' Boltzmann equation with three-phonon, four-phonon and isotope scattering but none by spins, and wave-like tunnelling between branches, on forces from r²SCAN", "program": "The DFT code, phono3py 4.13 and FourPhonon 1.3, with our own scripts for the force constants"}, "notes": ["The crystal is taken as perfectly ordered, and any mixing of its elements on one kind of site, as in a solid solution, would usually lower the conductivity, and greatly if their masses differ widely.", "The conductivity is a mean over directions, for the perfect lattice as it is at 0 K, whether or not that survives to this temperature.", "The force constants were fitted to the forces in 68 randomly displaced supercells, with Born charges found by perturbation theory with PBEsol+U, on the crystal as relaxed in that.", "The forces are those of its antiferromagnetic order at 0 K. Heat that the spins carry is left out, and so is their scattering of phonons. In our test at 300 K, MnF₂, MnO and MnTe, and NiO and Fe₂O₃ with a U, came out at 0.7 to 1.4 times their measured conductivities, but Cr₂O₃ at 3.4 times.", "The strongest bonds set the cubic forces' share, which says little of a loosely held atom.", "The carriers' medians are weighted by the heat that each mode carries, and that of the free path needn't be the product of the other two. These medians follow whichever modes still carry the heat, so more scattering can raise them.", "The carriers' speed along a direction is only its part that way, and the figures that name no direction are of the mean.", "Branches are counted from the lowest at each wavevector.", "The phonons' mesh has 1,170 wavevectors, and a listed mode's share of the heat is that of all its equivalent wavevectors together. The modes nearest Γ also stand for the longer waves that the mesh misses, so their shares, and those of the lowest frequencies, depend on the mesh.", "Tunnelling between branches is in the conductivity, and is left out of the shares of the heat and of the medians. Tunnelling isn't calculated again for any figure in grains, with one isotope or without four-phonon scattering.", "The grains' walls are taken to scatter every phonon.", "The heat capacity and the diffusivity too are the vibrations' alone.", "Wavevectors q are in the reciprocal axes of the conventional cell.", "The remaining notes are on the crystal's structure and ground state.", "r²SCAN can choose the wrong magnetic order, or give one to a crystal that really has none."], "caution": "Some of these results are doubtful; see the notes after them.", "values": {"conductivity_W_per_m_K": 2.8, "conductivity_by_axis_W_per_m_K": {"a": 3.8, "b": 3.4, "c": 1.3}, "isotopically_pure_conductivity_W_per_m_K": 2.9, "conductivity_in_100_nm_grains_W_per_m_K": 2.5, "lattice_thermal_diffusivity_mm2_per_s": 1.1, "isochoric_heat_capacity_MJ_per_m3_K": 2.63, "heat_carriers": {"median_free_path_nm": 3.6, "median_speed_km_per_s": 2.8, "median_lifetime_ps": 1.5, "percent_of_heat_capacity_that_carries_half_the_heat": 4.2}, "heat_carriers_along_the_best_direction": {"median_speed_km_per_s": 2.5, "median_lifetime_ps": 0.91, "percent_of_heat_capacity_that_carries_half_the_heat": 3.1}, "heat_carriers_along_the_worst_direction": {"median_speed_km_per_s": 1.8, "median_lifetime_ps": 4.5, "percent_of_heat_capacity_that_carries_half_the_heat": 0.5}, "frequency_below_which_heat_is_carried_cm-1": {"50%": 74, "90%": 259}, "percent_of_heat_by_frequency_cm-1": {"0 to 50": 35, "50 to 100": 20, "100 to 150": 10, "150 to 200": 11, "200 to 250": 12, "250 to 300": 5, "300 to 350": 0, "350 to 400": 0, "400 to 450": 2, "over 450": 4}, "percent_of_heat_by_branch": {"1": 17, "2": 18, "3": 19, "4": 2, "5": 2, "6": 2, "7 to 24": 40}, "modes_that_carry_the_most_heat": [{"branch": 2, "at": "q = (1/9, 1/5, 1/13)", "equivalent_wavevectors": 8, "frequency_cm-1": 38, "speed_km_per_s": 3.6, "lifetime_ps": 17, "percent_of_heat": 3.1}, {"branch": 3, "at": "q = (0, 1/5, 1/13)", "equivalent_wavevectors": 4, "frequency_cm-1": 46, "speed_km_per_s": 6.3, "lifetime_ps": 8.9, "percent_of_heat": 2.8}, {"branch": 2, "at": "q = (1/9, 1/5, 0)", "equivalent_wavevectors": 4, "frequency_cm-1": 36, "speed_km_per_s": 3.8, "lifetime_ps": 23, "percent_of_heat": 2.6}, {"branch": 3, "at": "q = (0, 1/5, 0)", "equivalent_wavevectors": 2, "frequency_cm-1": 43, "speed_km_per_s": 6.8, "lifetime_ps": 12, "percent_of_heat": 2.3}, {"branch": 3, "at": "q = (1/9, 0, 1/13)", "equivalent_wavevectors": 4, "frequency_cm-1": 50, "speed_km_per_s": 6.2, "lifetime_ps": 7.2, "percent_of_heat": 2.2}, {"branch": 3, "at": "q = (1/9, 0, 0)", "equivalent_wavevectors": 2, "frequency_cm-1": 48, "speed_km_per_s": 6.6, "lifetime_ps": 9.8, "percent_of_heat": 2.1}, {"branch": 3, "at": "q = (0, 0, 1/13)", "equivalent_wavevectors": 2, "frequency_cm-1": 23, "speed_km_per_s": 3.5, "lifetime_ps": 33, "percent_of_heat": 1.8}, {"branch": 2, "at": "q = (1/9, 1/5, 2/13)", "equivalent_wavevectors": 8, "frequency_cm-1": 42, "speed_km_per_s": 2.9, "lifetime_ps": 10, "percent_of_heat": 1.1}], "heat_capacity_weighted_anharmonic_linewidth_percent_of_frequency": 6.3, "cubic_forces_at_classical_thermal_displacements_percent_of_harmonic": 29, "four_phonon_percent_of_heat_carrying_phonons_scattering": 15, "tunnelling_percent_of_conductivity": 16}, "structure": {"cell": {"a": 5.508, "b": 10.973, "c": 3.955}, "sites": [["Ba", "2a", 0, 0, 0], ["Cu", "2c", 0.5, 0, 0.5], ["Cu", "4j", 0, 0.2472, 0.5], ["O", "8q", 0.2425, 0.3721, 0.5]], "relaxed_in": "r²SCAN", "starting_structure": "a calculated one from the Materials Project"}, "ground_state": {"method": "r²SCAN", "program": "dft", "energy_above_hull_meV_per_atom": 11, "magnetic_order": "antiferromagnetic"}, "notes_on_the_results": {"notes": ["The conductivity would be 16% higher without four-phonon scattering, and unchanged in the relaxation-time approximation.", "Our own correction for the longest sound waves, which phono3py's mesh samples poorly, gives 8% of the conductivity.", "At 600 K its phonons are strongly damped. Heat then also shifts their frequencies, which is left out, and can change the value by a third or more.", "A separate calculation of its harmonic spectrum, by frozen waves, found no imaginary mode at its own wavevectors.", "The remaining notes are on the crystal's structure and ground state.", "Learned potentials relaxed some other structures of this formula and put them higher, and DFT didn't calculate them, so one may still be lower.", "Without a U, the gap in r²SCAN of a compound with moments on an open d shell can be several times too narrow."], "on_the_method": {"known_error": "In our test of r²SCAN near 300 K on 7 crystals with such strongly damped phonons, it was typically a factor of 1.4 from the measured value, and mostly too low. None of those was a metal or a magnet, or held hydrogen."}}, "run_times": {"this_property": ["Drawing of randomly displaced supercells: 1 s on 4 vCPUs (AMD EPYC).", "r²SCAN single point, 72 runs (spin-polarised): from 40 s (48 atoms, 6 k-points) to 15 min (80 atoms, 18 k-points) on 16 vCPUs, summing to 3.1 h.", "PBEsol+U single point, 6 runs (16 atoms, spin-polarised): from 6 s (24 k-points, light settings) to 80 s (192 k-points) on 4 vCPUs, summing to 2.5 min.", "PBEsol+U search for the lowest filling of the orbitals, 2 runs (16 atoms, 18 k-points, spin-polarised, light settings): 4 to 10 s each on 4 vCPUs (AMD EPYC).", "PBEsol+U relaxation (16 atoms, 108 k-points, spin-polarised, 7 steps): 50 s on 16 vCPUs (AMD EPYC).", "PBEsol+U single point with band energies, 3 runs (16 atoms, 180 k-points, spin-polarised): from 22 s (bands at 26 k-points) to 32 s (bands at 99 k-points) on 16 vCPUs (AMD EPYC), summing to 80 s.", "PBEsol+U DFPT permittivity and Born charges with their ground state (16 atoms, 96 k-points, 672-point k-mesh for the field's response in a reduced basis, spin-polarised): 4.4 min on 32 vCPUs (AMD EPYC).", "phono3py and FourPhonon, phonon Boltzmann transport with three-phonon scattering and randomly sampled four-phonon processes, after a fit of force constants to given forces (8 atoms, 1,170 three-phonon q-points): 2.6 min on 16 vCPUs (Intel Xeon).", "Together these used 54 vCPU-hours."]}}